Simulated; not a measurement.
{"material": "Ti₂Ga on AlN(000-1)", "family": "contacts to nitride semiconductors", "design": {"semiconductor": "AlN", "face": "(000-1)", "contact": "Ti2Ga"}, "name": "Ti₂Ga on AlN(000-1)", "semiconductor": "AlN", "semiconductor_face": "(000-1)", "contact": "Ti2Ga", "contact_structure": "relaxed from COD 1522382", "contact_space_group": "P6_3/mmc", "spin": "none, so any magnetic order is left out", "terminating_element": null, "segregated_element": null, "method": "Periodic cells of alternating semiconductor and contact, each with two interfaces and its own orientation of the contact, which takes the strain. The learned potential PET-MAD chose each cell's endings and arrangement. Our DFT code then relaxed all but the semiconductor's middle in r²SCAN (PAW, 480 eV). A barrier joins r²SCAN's Fermi level to the bulk's HSE06 band edges through the electrostatic potential in that middle, with spin–orbit coupling in the valence edge. It is the named face's, and the interface energy is the mean of that face's and the opposite one's. The interface energy is against the bulk semiconductor and the strained contact, whose strain energy is the learned potential's, at the chemical potentials given, which are in the middle of any range that is left free, and against the pure element for any added atoms. That with no reservoir has each cell at the potentials that favour it least, of those that the two crystals allow. A relaxation has settled once its forces are under 0.12 eV/Å and the next step promises under 0.03 eV, or once they are under 0.35 eV/Å and two steps have gained under 0.03 eV.", "check_against_measurements": {"summary": "This method failed its comparison with measurements on such contacts. Against published electron barriers of 13 contacts on GaN and AlN, it was 1.16 eV off (root mean square), though studies of n-type and p-type layers differ by more than that among themselves. Within one study, the difference between two contacts was 1.00 eV off, which is worse than the 0.42 eV of predicting none. AlGaN₂, BN, most compounds and interface energies are unchecked. That comparison came before the search was made to favour stoichiometric faces, and a rerun of most of its cases was still worse than predicting none. The calculated gaps of GaN and AlN are 3.15 and 5.61 eV, against a measured 3.43 (Liu et al., MRS Proceedings) and 6.02 (Physical Review B 82, 075208, 2010). So these values are this method's, and aren't known to be a real contact's.", "properties": {}}, "notes": ["on this polar face the barrier is rough, as the potential's slope in the semiconductor's middle is followed in a straight line to the face", "every interface is clean and at 0 K; the search lets the outer 3 to 4 Å of each crystal mix, which for a reactive metal can take up most or all of the contact, as that may be only 11 Å thick", "the search is short and can miss the lowest arrangement, and the barriers have no image lowering or band bending", "the k-mesh is shifted to leave out the zone's centre, so states at a band's very edge aren't sampled; a negative barrier means that the Fermi level lies in the band, and its size is rough", "VASP supplied the band edges' small steps from the k-mesh to the true extrema, and the spin–orbit shift", "in choosing the cells, any more or less N than a stoichiometric face has was priced at whichever end of the semiconductor's range of chemical potentials favours it least", "the search could add or remove outer atoms, so the element that meets the contact needn't be the one that usually ends this face"], "caution": "Some of these results are doubtful; see the notes after them.", "electron_barrier_eV": 0.96, "hole_barrier_eV": 4.65, "hse06_band_gap_eV": 5.61, "interface_energy_J_per_m2": 2.06, "interface_energy_with_no_reservoir_J_per_m2": 2.12, "values_are": "means over the cells", "cells_without_a_result": 0, "barrier_standard_error_eV": 0.35, "barrier_standard_error_is": "from these cells' scatter", "chemical_potentials_against_the_elements_eV": {"Al": -1.63, "N": -1.63, "Ti": -0.35, "Ga": -0.69}, "cells": [{"contact_face": "(10-10)", "contact_strains_percent": [3.5, -1.4], "area_angstrom2": 50.1, "formula": "Al54Ga16N54Ti33", "electron_barrier_eV": 0.61, "hole_barrier_eV": 5.0, "interface_energy_J_per_m2": 1.99, "rough_electron_barrier_at_the_opposite_face_eV": 2.43, "k_mesh": [6, 4, 1], "largest_force_eV_per_angstrom": 0.075, "relaxation_settled": true, "thickest_mixed_layer_angstrom": 2.1, "contact_atoms": 49, "contact_atoms_over_3.6_angstrom_from_the_semiconductors": 32, "structure_from_the_learned_potential": {"lattice_angstrom": [[4.659, 2.69, 0.0], [-4.659, 8.069, 0.0], [0.359, -3.842, 38.516]], "species": ["Ti", "Ti", "Ti", "Ti", "Ti", "Ti", "Ga", "Ga", "Ga", "Al", "Ga", "Ti", "Ti", "Al", "Al", "Al", "Al", "Al", "N", "N", "N", "N", "N", "N", "Al", "Al", "Al", "Al", "Al", "Al", "N", "N", "N", "N", "N", "N", "Al", "Al", "Al", "Al", "Al", "Al", "N", "N", "N", "N", "N", "N", "Al", "Al", "Al", "Al", "Al", "Al", "N", "N", "N", "N", "N", "N", "Al", "Al", "Al", "Al", "Al", "Al", "N", "N", "N", "N", "N", "N", "Al", "Al", "Al", "Al", "Al", "Al", "N", "N", "N", "N", "N", "N", "Al", "Al", "Al", "Al", "Al", "Al", "N", "N", "N", "N", "N", "N", "Al", "Al", "Al", "Al", "Al", "Al", "N", "N", "N", "N", "N", "N", "Al", "Al", "Al", "Al", "Al", "Al", "N", "N", "N", "N", "N", "N", "Ti", "Ti", "Ti", "Ti", "Ti", "Ti", "Ga", "Ga", "Ti", "Ga", "Ga", "Ti", "Ti", "Ti", "Ti", "Ti", "Ti", "Ti", "Ti", "Ga", "Ga", "Ga", "Ga", "Ti", "Ti", "Ti", "Ti", "Ti", "Ti", "Ti", "Ti", "Ga", "Ga", "Ga", "Ga", "Ti", "Ti"], "cartesian_positions_angstrom": [[2.176, 6.87, -15.019], [-0.27, 0.495, -14.987], [2.263, 1.517, -14.94], [-0.373, 5.948, -14.95], [0.942, 9.018, -13.626], [1.053, 3.795, -13.429], [-1.196, 2.404, -13.208], [-1.479, 7.702, -13.082], [0.866, 6.453, -12.646], [-1.454, 4.997, -12.619], [3.385, 2.421, -12.591], [1.072, 1.041, -12.491], [-1.506, 2.717, -10.417], [-1.548, 8.053, -10.329], [1.575, 2.744, -10.351], [-3.086, 5.354, -10.299], [0.019, 5.394, -10.239], [-0.064, 10.697, -10.231], [1.522, 0.903, -9.804], [0.006, 8.912, -9.678], [-1.553, 6.289, -9.666], [0.027, 3.599, -9.635], [3.09, 3.613, -9.624], [1.592, 6.264, -9.604], [1.546, 0.902, -7.792], [0.004, 8.946, -7.752], [-1.556, 6.282, -7.743], [3.098, 3.599, -7.714], [0.001, 3.586, -7.709], [1.568, 6.274, -7.695], [-4.654, 8.065, -7.213], [-1.568, 8.079, -7.202], [1.553, 2.677, -7.184], [-0.001, 5.384, -7.171], [-3.101, 5.381, -7.168], [-1.543, 2.69, -7.144], [1.554, 8.073, -5.255], [-1.558, 8.074, -5.272], [3.11, 5.379, -5.24], [-0.002, 5.382, -5.252], [0.005, -0.003, -5.274], [1.555, 2.681, -5.26], [-0.003, 8.966, -4.697], [1.55, 0.893, -4.691], [1.552, 6.277, -4.686], [-1.553, 6.282, -4.691], [3.109, 3.58, -4.694], [0.006, 3.586, -4.687], [0.0, 8.966, -2.781], [1.553, 0.897, -2.781], [1.553, 6.276, -2.781], [-1.553, 6.276, -2.781], [3.106, 3.586, -2.781], [0.0, 3.586, -2.781], [1.553, 8.069, -2.193], [-1.553, 8.069, -2.193], [3.106, 5.38, -2.193], [0.0, 5.38, -2.193], [0.0, 0.0, -2.193], [1.553, 2.69, -2.193], [1.553, 8.069, -0.294], [-1.553, 8.069, -0.294], [3.106, 5.38, -0.294], [0.0, 5.38, -0.294], [0.0, 0.0, -0.294], [1.553, 2.69, -0.294], [0.0, 8.966, 0.294], [1.553, 0.897, 0.294], [1.553, 6.276, 0.294], [-1.553, 6.276, 0.294], [3.106, 3.586, 0.294], [0.0, 3.586, 0.294], [0.0, 8.966, 2.193], [1.553, 0.897, 2.193], [1.553, 6.276, 2.193], [-1.553, 6.276, 2.193], [3.106, 3.586, 2.193], [0.0, 3.586, 2.193], [1.553, 8.069, 2.781], [-1.553, 8.069, 2.781], [3.106, 5.38, 2.781], [0.0, 5.38, 2.781], [0.0, 0.0, 2.781], [1.553, 2.69, 2.781], [1.554, 8.07, 4.662], [-1.551, 8.067, 4.663], [3.106, 5.382, 4.662], [-0.001, 5.382, 4.663], [0.003, -0.002, 4.662], [1.553, 2.689, 4.661], [0.001, 8.962, 5.296], [1.556, 0.894, 5.292], [1.55, 6.278, 5.295], [-1.556, 6.274, 5.304], [3.107, 3.587, 5.286], [-0.001, 3.59, 5.292], [3.106, 3.587, 7.148], [-3.101, 8.961, 7.159], [-0.002, 3.594, 7.159], [0.003, 8.956, 7.163], [1.545, 6.284, 7.163], [-1.555, 6.276, 7.176], [1.552, 2.689, 7.78], [0.001, 10.752, 7.783], [3.1, 5.384, 7.783], [0.0, 5.385, 7.816], [-1.548, 8.067, 7.816], [1.553, 8.069, 7.834], [1.567, 2.698, 9.624], [-0.007, 10.737, 9.623], [3.082, 5.384, 9.623], [-1.529, 8.057, 9.675], [0.0, 5.405, 9.675], [1.545, 8.064, 9.7], [3.103, 3.585, 10.316], [-3.102, 8.965, 10.338], [0.001, 3.588, 10.338], [-0.0, 8.972, 10.414], [1.558, 6.272, 10.414], [-1.553, 6.275, 10.415], [-0.017, 1.78, 11.712], [-3.148, 7.307, 11.876], [1.516, 4.486, 11.928], [-1.456, 4.375, 11.878], [-1.568, 9.826, 11.929], [-0.041, 7.143, 12.107], [3.362, 3.732, 13.707], [-2.815, 5.545, 13.683], [1.084, 2.411, 13.928], [-1.94, 8.177, 14.23], [-0.088, 4.987, 14.224], [0.101, 9.925, 14.527], [2.444, 5.886, 14.524], [2.466, 3.232, 16.108], [0.206, 7.282, 15.872], [0.017, 1.78, 16.08], [-2.176, 5.927, 16.131], [-2.174, 8.598, 17.007], [0.147, 4.577, 17.001], [0.144, 9.91, 17.19], [2.464, 5.929, 17.181], [1.3, 2.535, 18.473], [-0.995, 6.594, 18.45], [3.639, 3.887, 18.538], [1.308, 7.919, 18.528], [1.311, 5.218, 19.714], [-1.015, 9.281, 19.842], [-1.013, 3.911, 19.756], [-3.329, 7.909, 19.709], [1.296, 2.518, 21.041], [-1.004, 6.591, 21.042], [3.64, 3.869, 21.092], [1.319, 7.962, 21.084], [0.181, 4.575, 22.366], [-2.186, 8.574, 22.441], [2.428, 5.894, 22.312], [0.219, 9.988, 22.426]]}, "structure_relaxed_in_r2scan": {"lattice_angstrom": [[4.659, 2.69, 0.0], [-4.659, 8.069, 0.0], [0.221, -3.72, 38.425]], "species": ["Ti", "Ti", "Ti", "Ti", "Ti", "Ti", "Ga", "Ga", "Ga", "Al", "Ga", "Ti", "Ti", "Al", "Al", "Al", "Al", "Al", "N", "N", "N", "N", "N", "N", "Al", "Al", "Al", "Al", "Al", "Al", "N", "N", "N", "N", "N", "N", "Al", "Al", "Al", "Al", "Al", "Al", "N", "N", "N", "N", "N", "N", "Al", "Al", "Al", "Al", "Al", "Al", "N", "N", "N", "N", "N", "N", "Al", "Al", "Al", "Al", "Al", "Al", "N", "N", "N", "N", "N", "N", "Al", "Al", "Al", "Al", "Al", "Al", "N", "N", "N", "N", "N", "N", "Al", "Al", "Al", "Al", "Al", "Al", "N", "N", "N", "N", "N", "N", "Al", "Al", "Al", "Al", "Al", "Al", "N", "N", "N", "N", "N", "N", "Al", "Al", "Al", "Al", "Al", "Al", "N", "N", "N", "N", "N", "N", "Ti", "Ti", "Ti", "Ti", "Ti", "Ti", "Ga", "Ga", "Ti", "Ga", "Ga", "Ti", "Ti", "Ti", "Ti", "Ti", "Ti", "Ti", "Ti", "Ga", "Ga", "Ga", "Ga", "Ti", "Ti", "Ti", "Ti", "Ti", "Ti", "Ti", "Ti", "Ga", "Ga", "Ga", "Ga", "Ti", "Ti"], "cartesian_positions_angstrom": [[2.277, 6.762, -15.018], [-0.139, 0.353, -14.954], [2.391, 1.359, -14.898], [-0.244, 5.82, -14.942], [1.093, 8.913, -13.618], [1.22, 3.692, -13.365], [-1.014, 2.287, -13.244], [-1.361, 7.589, -13.057], [0.978, 6.358, -12.626], [-1.314, 4.859, -12.608], [3.543, 2.266, -12.59], [1.21, 0.938, -12.354], [-1.506, 2.753, -10.461], [-1.552, 8.057, -10.353], [1.575, 2.773, -10.401], [-3.087, 5.373, -10.352], [-0.006, 5.4, -10.26], [-0.09, 10.683, -10.242], [1.507, 0.904, -9.797], [-0.001, 8.909, -9.654], [-1.564, 6.298, -9.649], [0.03, 3.61, -9.624], [3.089, 3.622, -9.634], [1.568, 6.283, -9.622], [1.54, 0.907, -7.84], [-0.005, 8.947, -7.773], [-1.566, 6.288, -7.767], [3.091, 3.607, -7.753], [-0.006, 3.59, -7.738], [1.561, 6.281, -7.737], [-4.66, 8.072, -7.203], [-1.579, 8.085, -7.182], [1.548, 2.682, -7.178], [-0.005, 5.39, -7.161], [-3.108, 5.383, -7.153], [-1.552, 2.696, -7.138], [1.549, 8.075, -5.267], [-1.565, 8.078, -5.284], [3.104, 5.382, -5.256], [-0.005, 5.386, -5.268], [0.0, 0.002, -5.293], [1.55, 2.684, -5.279], [-0.008, 8.971, -4.68], [1.545, 0.897, -4.674], [1.55, 6.28, -4.669], [-1.557, 6.284, -4.674], [3.104, 3.583, -4.679], [0.002, 3.59, -4.673], [0.0, 8.966, -2.781], [1.553, 0.897, -2.781], [1.553, 6.276, -2.781], [-1.553, 6.276, -2.781], [3.106, 3.586, -2.781], [0.0, 3.586, -2.781], [1.553, 8.069, -2.193], [-1.553, 8.069, -2.193], [3.106, 5.38, -2.193], [0.0, 5.38, -2.193], [0.0, 0.0, -2.193], [1.553, 2.69, -2.193], [1.553, 8.069, -0.294], [-1.553, 8.069, -0.294], [3.106, 5.38, -0.294], [0.0, 5.38, -0.294], [0.0, 0.0, -0.294], [1.553, 2.69, -0.294], [0.0, 8.966, 0.294], [1.553, 0.897, 0.294], [1.553, 6.276, 0.294], [-1.553, 6.276, 0.294], [3.106, 3.586, 0.294], [0.0, 3.586, 0.294], [0.0, 8.966, 2.193], [1.553, 0.897, 2.193], [1.553, 6.276, 2.193], [-1.553, 6.276, 2.193], [3.106, 3.586, 2.193], [0.0, 3.586, 2.193], [1.553, 8.069, 2.781], [-1.553, 8.069, 2.781], [3.106, 5.38, 2.781], [0.0, 5.38, 2.781], [0.0, 0.0, 2.781], [1.553, 2.69, 2.781], [1.554, 8.07, 4.673], [-1.552, 8.068, 4.676], [3.107, 5.382, 4.675], [-0.001, 5.381, 4.676], [0.003, -0.001, 4.675], [1.554, 2.69, 4.676], [0.003, 8.963, 5.277], [1.556, 0.895, 5.276], [1.552, 6.279, 5.276], [-1.554, 6.275, 5.282], [3.109, 3.588, 5.271], [0.001, 3.59, 5.276], [3.108, 3.587, 7.162], [-3.098, 8.962, 7.171], [0.001, 3.594, 7.171], [0.006, 8.958, 7.17], [1.55, 6.285, 7.17], [-1.554, 6.275, 7.179], [1.554, 2.69, 7.749], [0.003, 10.753, 7.754], [3.102, 5.384, 7.753], [0.003, 5.388, 7.775], [-1.544, 8.066, 7.776], [1.556, 8.07, 7.795], [1.569, 2.698, 9.628], [-0.004, 10.74, 9.63], [3.088, 5.385, 9.63], [-1.531, 8.056, 9.669], [0.001, 5.404, 9.668], [1.547, 8.065, 9.699], [3.11, 3.588, 10.25], [-3.093, 8.962, 10.252], [0.004, 3.598, 10.252], [0.001, 8.964, 10.331], [1.553, 6.277, 10.331], [-1.552, 6.275, 10.328], [0.015, 1.802, 11.661], [-3.127, 7.314, 11.827], [1.537, 4.471, 11.869], [-1.439, 4.392, 11.825], [-1.572, 9.85, 11.87], [-0.059, 7.137, 12.028], [3.432, 3.77, 13.668], [-2.893, 5.499, 13.612], [1.158, 2.455, 13.901], [-1.944, 8.18, 14.198], [-0.092, 4.983, 14.193], [0.113, 9.91, 14.505], [2.438, 5.898, 14.504], [2.512, 3.248, 16.062], [0.2, 7.278, 15.849], [-0.016, 1.765, 16.026], [-2.218, 5.895, 16.05], [-2.201, 8.581, 16.929], [0.124, 4.553, 16.923], [0.116, 9.901, 17.156], [2.447, 5.907, 17.152], [1.291, 2.524, 18.424], [-1.022, 6.572, 18.403], [3.63, 3.875, 18.482], [1.289, 7.907, 18.45], [1.286, 5.203, 19.686], [-1.035, 9.255, 19.802], [-1.022, 3.894, 19.748], [-3.349, 7.898, 19.672], [1.292, 2.501, 20.995], [-1.028, 6.582, 21.01], [3.636, 3.848, 21.02], [1.298, 7.947, 21.01], [0.154, 4.559, 22.322], [-2.212, 8.56, 22.414], [2.397, 5.858, 22.246], [0.199, 9.969, 22.366]]}}, {"contact_face": "(0001)", "contact_strains_percent": [3.5, 3.5], "area_angstrom2": 75.2, "formula": "Al81Ga21N81Ti40", "electron_barrier_eV": 1.31, "hole_barrier_eV": 4.3, "interface_energy_J_per_m2": 2.13, "rough_electron_barrier_at_the_opposite_face_eV": 2.28, "k_mesh": [4, 4, 1], "largest_force_eV_per_angstrom": 0.111, "relaxation_settled": true, "thickest_mixed_layer_angstrom": 0.0, "contact_atoms": 61, "contact_atoms_over_3.6_angstrom_from_the_semiconductors": 42, "structure_from_the_learned_potential": {"lattice_angstrom": [[9.318, 0.0, 0.0], [4.659, 8.069, 0.0], [2.301, 2.773, 36.648]], "species": ["Ga", "Ga", "Ga", "Ti", "Ti", "Ti", "Ti", "Ga", "Ti", "Ti", "Ti", "Ti", "Ga", "Ti", "Ti", "Ti", "Ga", "Ga", "Ga", "Al", "Al", "Al", "Al", "Al", "Al", "Al", "Al", "Al", "N", "N", "N", "N", "N", "N", "N", "N", "N", "Al", "Al", "Al", "Al", "Al", "Al", "Al", "Al", "Al", "N", "N", "N", "N", "N", "N", "N", "N", "N", "Al", "Al", "Al", "Al", "Al", "Al", "Al", "Al", "Al", "N", "N", "N", "N", "N", "N", "N", "N", "N", "Al", "Al", "Al", "Al", "Al", "Al", "Al", "Al", "Al", "N", "N", "N", "N", "N", "N", "N", "N", "N", "Al", "Al", "Al", "Al", "Al", "Al", "Al", "Al", "Al", "N", "N", "N", "N", "N", "N", "N", "N", "N", "Al", "Al", "Al", "Al", "Al", "Al", "Al", "Al", "Al", "N", "N", "N", "N", "N", "N", "N", "N", "N", "Al", "Al", "Al", "Al", "Al", "Al", "Al", "Al", "Al", "N", "N", "N", "N", "N", "N", "N", "N", "N", "Al", "Al", "Al", "Al", "Al", "Al", "Al", "Al", "Al", "N", "N", "N", "N", "N", "N", "N", "N", "N", "Al", "Al", "Al", "Al", "Al", "Al", "Al", "Al", "Al", "N", "N", "N", "N", "N", "N", "N", "N", "N", "Ti", "Ti", "Ti", "Ti", "Ti", "Ti", "Ti", "Ga", "Ga", "Ga", "Ga", "Ga", "Ti", "Ti", "Ti", "Ti", "Ti", "Ti", "Ga", "Ga", "Ga", "Ga", "Ti", "Ti", "Ti", "Ti", "Ti", "Ti", "Ti", "Ti", "Ga", "Ga", "Ga", "Ga", "Ti", "Ti", "Ti", "Ti", "Ti", "Ti", "Ti", "Ti"], "cartesian_positions_angstrom": [[8.532, 4.025, -15.153], [3.878, 4.018, -15.209], [1.55, -0.027, -15.128], [6.207, 5.361, -15.173], [8.553, 1.338, -15.11], [10.867, 5.35, -15.096], [3.864, 1.335, -15.108], [10.866, 8.055, -14.88], [10.866, 2.678, -13.896], [8.553, 6.722, -13.608], [6.213, 2.656, -13.624], [13.181, 6.726, -13.608], [6.205, 5.356, -12.653], [8.778, 3.887, -12.548], [3.664, 3.898, -12.579], [1.554, 0.272, -12.536], [10.871, 5.488, -12.529], [8.428, 1.272, -12.533], [3.991, 1.277, -12.534], [10.872, 2.69, -10.55], [4.716, 2.648, -10.284], [12.418, 5.447, -10.288], [13.906, 8.042, -10.278], [7.706, 2.643, -10.278], [9.331, 5.45, -10.277], [7.837, 8.042, -10.276], [6.214, 5.381, -10.148], [10.872, 8.07, -9.587], [1.553, 0.88, -9.837], [3.119, 3.593, -9.832], [9.305, 3.592, -9.834], [4.642, 0.91, -9.558], [4.634, 6.29, -9.606], [7.793, 6.29, -9.605], [6.212, 3.558, -9.606], [10.875, 6.254, -9.559], [7.785, 0.908, -9.553], [3.109, 3.588, -7.825], [1.553, 0.892, -7.825], [9.314, 3.588, -7.823], [4.657, 6.277, -7.714], [6.212, 3.585, -7.714], [7.768, 6.277, -7.712], [4.595, 0.936, -7.648], [10.873, 6.2, -7.648], [7.83, 0.935, -7.645], [1.553, 2.689, -7.264], [3.073, 0.004, -7.162], [0.035, 0.003, -7.16], [4.639, 2.718, -7.16], [3.121, 5.347, -7.16], [7.785, 2.718, -7.159], [9.306, 5.348, -7.161], [6.213, 5.379, -7.164], [10.871, 8.069, -7.252], [0.02, -0.0, -5.249], [10.872, 2.69, -5.298], [12.434, 5.363, -5.249], [7.747, 8.07, -5.25], [4.65, 2.706, -5.249], [6.213, 5.38, -5.254], [10.871, 8.069, -5.261], [7.775, 2.706, -5.249], [9.31, 5.363, -5.25], [7.764, 0.896, -4.712], [9.33, 3.579, -4.685], [10.871, 6.276, -4.712], [1.553, 0.91, -4.685], [3.094, 3.579, -4.685], [4.66, 6.275, -4.687], [4.659, 0.896, -4.712], [6.212, 3.586, -4.687], [7.765, 6.276, -4.688], [7.765, 0.897, -2.781], [9.318, 3.586, -2.781], [10.871, 6.276, -2.781], [1.553, 0.897, -2.781], [3.106, 3.586, -2.781], [4.659, 6.276, -2.781], [4.659, 0.897, -2.781], [6.212, 3.586, -2.781], [7.765, 6.276, -2.781], [0.0, 0.0, -2.193], [10.871, 2.69, -2.193], [12.424, 5.38, -2.193], [7.765, 8.069, -2.193], [4.659, 2.69, -2.193], [6.212, 5.38, -2.193], [10.871, 8.069, -2.193], [7.765, 2.69, -2.193], [9.318, 5.38, -2.193], [0.0, 0.0, -0.294], [10.871, 2.69, -0.294], [12.424, 5.38, -0.294], [7.765, 8.069, -0.294], [4.659, 2.69, -0.294], [6.212, 5.38, -0.294], [10.871, 8.069, -0.294], [7.765, 2.69, -0.294], [9.318, 5.38, -0.294], [7.765, 0.897, 0.294], [9.318, 3.586, 0.294], [10.871, 6.276, 0.294], [1.553, 0.897, 0.294], [3.106, 3.586, 0.294], [4.659, 6.276, 0.294], [4.659, 0.897, 0.294], [6.212, 3.586, 0.294], [7.765, 6.276, 0.294], [7.765, 0.897, 2.193], [9.318, 3.586, 2.193], [10.871, 6.276, 2.193], [1.553, 0.897, 2.193], [3.106, 3.586, 2.193], [4.659, 6.276, 2.193], [4.659, 0.897, 2.193], [6.212, 3.586, 2.193], [7.765, 6.276, 2.193], [0.0, 0.0, 2.781], [10.871, 2.69, 2.781], [12.424, 5.38, 2.781], [7.765, 8.069, 2.781], [4.659, 2.69, 2.781], [6.212, 5.38, 2.781], [10.871, 8.069, 2.781], [7.765, 2.69, 2.781], [9.318, 5.38, 2.781], [0.005, 0.001, 4.666], [10.868, 2.69, 4.666], [12.422, 5.382, 4.662], [7.765, 8.067, 4.666], [4.657, 2.688, 4.662], [6.216, 5.385, 4.662], [10.87, 8.066, 4.665], [7.77, 2.689, 4.662], [9.318, 5.38, 4.669], [7.767, 0.892, 5.283], [9.318, 3.589, 5.302], [10.869, 6.274, 5.296], [1.558, 0.898, 5.305], [3.1, 3.588, 5.28], [4.658, 6.277, 5.287], [4.656, 0.891, 5.287], [6.215, 3.589, 5.262], [7.767, 6.278, 5.306], [6.213, 3.59, 7.119], [3.096, 3.591, 7.145], [7.762, 0.887, 7.15], [4.653, 0.887, 7.157], [4.656, 6.273, 7.155], [10.864, 6.272, 7.171], [9.314, 3.597, 7.181], [1.571, 0.902, 7.183], [7.773, 6.28, 7.188], [4.664, 2.7, 7.72], [7.747, 2.679, 7.764], [6.204, 5.372, 7.781], [6.211, -0.001, 7.788], [0.011, -0.0, 7.797], [3.108, 5.377, 7.799], [10.87, 2.698, 7.823], [7.769, 8.067, 7.852], [9.322, 5.386, 7.844], [4.663, 2.694, 9.547], [7.746, 2.673, 9.604], [6.222, 5.379, 9.628], [4.715, 8.071, 9.636], [10.823, 8.054, 9.643], [12.386, 5.341, 9.654], [10.851, 2.775, 9.688], [7.831, 8.037, 9.746], [9.348, 5.403, 9.74], [4.684, 0.98, 10.298], [9.232, 3.56, 10.32], [3.171, 3.565, 10.328], [10.92, 6.305, 10.341], [7.771, 0.873, 10.354], [6.203, 3.58, 10.364], [7.716, 6.228, 10.385], [4.666, 6.265, 10.382], [1.577, 0.925, 10.432], [12.546, 7.224, 11.787], [6.132, 1.775, 11.826], [4.665, 4.424, 11.809], [9.299, 1.708, 11.874], [3.049, 1.965, 11.878], [7.846, 4.428, 11.895], [6.216, 7.13, 12.018], [10.389, 6.104, 12.645], [8.553, 8.094, 13.393], [10.328, 3.652, 13.414], [13.785, 8.033, 13.851], [6.155, 4.983, 13.822], [7.764, 2.609, 13.997], [4.76, 2.583, 13.983], [6.475, 0.143, 14.115], [3.358, 5.452, 14.282], [1.835, 1.471, 14.589], [8.666, 5.589, 14.64], [8.543, 2.787, 16.452], [10.852, 6.65, 16.199], [3.724, 2.808, 16.319], [6.199, 6.838, 15.877], [10.77, 4.035, 16.204], [13.13, 8.169, 16.31], [6.163, 4.088, 16.263], [8.618, 8.19, 16.141], [8.489, 5.479, 17.471], [6.188, 1.422, 17.425], [3.836, 5.45, 17.453], [1.536, 1.373, 17.478], [10.83, 4.098, 18.884], [13.161, 8.145, 18.906], [6.185, 4.1, 18.879], [8.505, 8.133, 18.812], [8.512, 2.758, 19.019], [10.83, 6.793, 18.839], [3.848, 2.75, 18.893], [6.166, 6.792, 18.717], [8.503, 5.451, 20.229], [6.186, 1.418, 20.248], [3.854, 5.454, 20.134], [1.517, 1.405, 20.246]]}, "structure_relaxed_in_r2scan": {"lattice_angstrom": [[9.318, 0.0, 0.0], [4.659, 8.069, 0.0], [2.293, 2.729, 36.597]], "species": ["Ga", "Ga", "Ga", "Ti", "Ti", "Ti", "Ti", "Ga", "Ti", "Ti", "Ti", "Ti", "Ga", "Ti", "Ti", "Ti", "Ga", "Ga", "Ga", "Al", "Al", "Al", "Al", "Al", "Al", "Al", "Al", "Al", "N", "N", "N", "N", "N", "N", "N", "N", "N", "Al", "Al", "Al", "Al", "Al", "Al", "Al", "Al", "Al", "N", "N", "N", "N", "N", "N", "N", "N", "N", "Al", "Al", "Al", "Al", "Al", "Al", "Al", "Al", "Al", "N", "N", "N", "N", "N", "N", "N", "N", "N", "Al", "Al", "Al", "Al", "Al", "Al", "Al", "Al", "Al", "N", "N", "N", "N", "N", "N", "N", "N", "N", "Al", "Al", "Al", "Al", "Al", "Al", "Al", "Al", "Al", "N", "N", "N", "N", "N", "N", "N", "N", "N", "Al", "Al", "Al", "Al", "Al", "Al", "Al", "Al", "Al", "N", "N", "N", "N", "N", "N", "N", "N", "N", "Al", "Al", "Al", "Al", "Al", "Al", "Al", "Al", "Al", "N", "N", "N", "N", "N", "N", "N", "N", "N", "Al", "Al", "Al", "Al", "Al", "Al", "Al", "Al", "Al", "N", "N", "N", "N", "N", "N", "N", "N", "N", "Al", "Al", "Al", "Al", "Al", "Al", "Al", "Al", "Al", "N", "N", "N", "N", "N", "N", "N", "N", "N", "Ti", "Ti", "Ti", "Ti", "Ti", "Ti", "Ti", "Ga", "Ga", "Ga", "Ga", "Ga", "Ti", "Ti", "Ti", "Ti", "Ti", "Ti", "Ga", "Ga", "Ga", "Ga", "Ti", "Ti", "Ti", "Ti", "Ti", "Ti", "Ti", "Ti", "Ga", "Ga", "Ga", "Ga", "Ti", "Ti", "Ti", "Ti", "Ti", "Ti", "Ti", "Ti"], "cartesian_positions_angstrom": [[8.522, 4.019, -15.129], [3.884, 4.022, -15.15], [1.541, -0.026, -15.096], [6.205, 5.369, -15.147], [8.553, 1.341, -15.084], [10.866, 5.337, -15.051], [3.851, 1.34, -15.063], [10.859, 8.054, -14.888], [10.86, 2.671, -13.856], [8.555, 6.73, -13.529], [6.196, 2.649, -13.57], [13.164, 6.722, -13.57], [6.196, 5.358, -12.613], [8.814, 3.878, -12.484], [3.604, 3.873, -12.486], [1.555, 0.32, -12.467], [10.869, 5.581, -12.489], [8.365, 1.242, -12.506], [4.061, 1.239, -12.492], [10.872, 2.691, -10.561], [4.727, 2.638, -10.276], [12.412, 5.464, -10.275], [13.892, 8.038, -10.275], [7.696, 2.634, -10.277], [9.333, 5.466, -10.273], [7.85, 8.039, -10.27], [6.213, 5.38, -10.192], [10.868, 8.069, -10.256], [1.552, 0.872, -9.83], [3.126, 3.598, -9.825], [9.297, 3.597, -9.828], [4.689, 0.883, -9.584], [4.643, 6.286, -9.596], [7.783, 6.286, -9.596], [6.213, 3.568, -9.596], [10.873, 6.31, -9.585], [7.733, 0.879, -9.587], [3.111, 3.59, -7.852], [1.552, 0.891, -7.854], [9.313, 3.587, -7.853], [4.654, 6.278, -7.729], [6.211, 3.58, -7.729], [7.771, 6.28, -7.728], [4.666, 0.892, -7.713], [10.87, 6.284, -7.714], [7.758, 0.893, -7.716], [1.554, 2.69, -7.261], [3.087, 0.014, -7.168], [0.017, 0.012, -7.168], [4.639, 2.698, -7.167], [3.103, 5.359, -7.168], [7.784, 2.698, -7.168], [9.32, 5.356, -7.168], [6.213, 5.38, -7.15], [10.872, 8.07, -7.108], [0.01, 0.008, -5.272], [10.87, 2.69, -5.319], [12.423, 5.367, -5.272], [7.755, 8.076, -5.272], [4.648, 2.696, -5.272], [6.211, 5.379, -5.262], [10.87, 8.069, -5.237], [7.776, 2.694, -5.272], [9.319, 5.368, -5.272], [7.77, 0.899, -4.674], [9.328, 3.581, -4.68], [10.872, 6.269, -4.674], [1.554, 0.908, -4.68], [3.095, 3.58, -4.68], [4.655, 6.279, -4.68], [4.652, 0.901, -4.674], [6.213, 3.582, -4.679], [7.768, 6.278, -4.68], [7.765, 0.897, -2.781], [9.318, 3.586, -2.781], [10.871, 6.276, -2.781], [1.553, 0.897, -2.781], [3.106, 3.586, -2.781], [4.659, 6.276, -2.781], [4.659, 0.897, -2.781], [6.212, 3.586, -2.781], [7.765, 6.276, -2.781], [0.0, 0.0, -2.193], [10.871, 2.69, -2.193], [12.424, 5.38, -2.193], [7.765, 8.069, -2.193], [4.659, 2.69, -2.193], [6.212, 5.38, -2.193], [10.871, 8.069, -2.193], [7.765, 2.69, -2.193], [9.318, 5.38, -2.193], [0.0, 0.0, -0.294], [10.871, 2.69, -0.294], [12.424, 5.38, -0.294], [7.765, 8.069, -0.294], [4.659, 2.69, -0.294], [6.212, 5.38, -0.294], [10.871, 8.069, -0.294], [7.765, 2.69, -0.294], [9.318, 5.38, -0.294], [7.765, 0.897, 0.294], [9.318, 3.586, 0.294], [10.871, 6.276, 0.294], [1.553, 0.897, 0.294], [3.106, 3.586, 0.294], [4.659, 6.276, 0.294], [4.659, 0.897, 0.294], [6.212, 3.586, 0.294], [7.765, 6.276, 0.294], [7.765, 0.897, 2.193], [9.318, 3.586, 2.193], [10.871, 6.276, 2.193], [1.553, 0.897, 2.193], [3.106, 3.586, 2.193], [4.659, 6.276, 2.193], [4.659, 0.897, 2.193], [6.212, 3.586, 2.193], [7.765, 6.276, 2.193], [0.0, 0.0, 2.781], [10.871, 2.69, 2.781], [12.424, 5.38, 2.781], [7.765, 8.069, 2.781], [4.659, 2.69, 2.781], [6.212, 5.38, 2.781], [10.871, 8.069, 2.781], [7.765, 2.69, 2.781], [9.318, 5.38, 2.781], [0.005, 0.002, 4.677], [10.866, 2.689, 4.679], [12.421, 5.383, 4.676], [7.763, 8.069, 4.679], [4.655, 2.687, 4.676], [6.217, 5.386, 4.674], [10.87, 8.066, 4.68], [7.771, 2.691, 4.676], [9.316, 5.379, 4.684], [7.77, 0.895, 5.267], [9.32, 3.587, 5.288], [10.868, 6.274, 5.276], [1.556, 0.897, 5.292], [3.098, 3.588, 5.261], [4.661, 6.279, 5.269], [4.655, 0.892, 5.27], [6.214, 3.59, 5.247], [7.766, 6.281, 5.29], [6.214, 3.593, 7.127], [3.095, 3.589, 7.15], [7.766, 0.892, 7.158], [4.652, 0.889, 7.167], [4.66, 6.275, 7.16], [10.866, 6.274, 7.177], [9.315, 3.594, 7.196], [1.568, 0.9, 7.199], [7.771, 6.282, 7.198], [4.662, 2.702, 7.687], [7.745, 2.682, 7.737], [6.204, 5.374, 7.755], [6.214, 0.006, 7.737], [0.008, -0.001, 7.779], [3.114, 5.376, 7.744], [10.872, 2.695, 7.796], [7.768, 8.069, 7.823], [9.32, 5.385, 7.794], [4.663, 2.701, 9.543], [7.739, 2.682, 9.613], [6.215, 5.376, 9.637], [4.693, 8.064, 9.655], [10.83, 8.058, 9.622], [12.385, 5.349, 9.629], [10.854, 2.77, 9.703], [7.832, 8.037, 9.76], [9.357, 5.405, 9.724], [4.694, 0.984, 10.225], [9.237, 3.572, 10.243], [3.17, 3.574, 10.255], [10.924, 6.31, 10.223], [7.754, 0.88, 10.288], [6.193, 3.583, 10.29], [7.727, 6.221, 10.319], [4.648, 6.255, 10.316], [1.568, 0.915, 10.379], [12.503, 7.21, 11.78], [6.114, 1.768, 11.803], [4.627, 4.443, 11.783], [9.304, 1.715, 11.829], [3.027, 1.918, 11.843], [7.844, 4.455, 11.883], [6.242, 7.189, 11.967], [10.378, 6.129, 12.722], [8.55, 8.068, 13.332], [10.356, 3.624, 13.348], [13.804, 8.036, 13.831], [6.142, 4.973, 13.807], [7.815, 2.644, 13.953], [4.654, 2.601, 13.919], [6.489, 0.208, 14.084], [3.382, 5.486, 14.245], [1.851, 1.422, 14.575], [8.62, 5.56, 14.612], [8.528, 2.742, 16.425], [10.844, 6.598, 16.129], [3.713, 2.734, 16.303], [6.186, 6.786, 15.922], [10.766, 3.99, 16.124], [13.06, 8.13, 16.286], [6.139, 3.972, 16.214], [8.612, 8.143, 16.107], [8.499, 5.456, 17.45], [6.16, 1.378, 17.501], [3.831, 5.393, 17.434], [1.525, 1.296, 17.432], [10.81, 4.051, 18.845], [13.152, 8.099, 18.894], [6.182, 4.06, 18.861], [8.49, 8.087, 18.789], [8.483, 2.7, 18.967], [10.82, 6.744, 18.791], [3.835, 2.706, 18.861], [6.154, 6.742, 18.726], [8.494, 5.403, 20.207], [6.188, 1.378, 20.214], [3.845, 5.416, 20.132], [1.501, 1.364, 20.217]]}}], "notes_on_the_results": {"notes": ["in 1 of its 2 cells the two crystals have mixed, so the interface isn't abrupt: the barrier there is that of the mixed layer found, and not of the contact's own crystal and face, and the interface energy includes the heat of that reaction, as far as this thin cell and short search let it go", "the search could add or remove atoms at the chemical potentials given, as if from a reservoir, and the interface energy includes what that gained; had the two crystals been their only source, with pure elements left over, the same cells would give 2.12 J/m², or less if those elements reacted in turn"]}, "run_times": ["structure search with the learned potential PET-MAD, 3 runs (157 to 223 atoms): 754 to 1,266 s each on 16 vCPUs (AMD EPYC).", "r²SCAN relaxation in our DFT code, 2 runs (157 to 223 atoms): 206 to 487 s each on 16 vCPUs (AMD EPYC, Intel Xeon).", "r²SCAN single point in our DFT code (157 atoms): 909 s on 16 vCPUs (AMD EPYC).", "r²SCAN single point in our DFT code (223 atoms): 227 s on 16 vCPUs (AMD EPYC)."]}